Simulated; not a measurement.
{"formula": "Ba4Ga2O7", "space_group": "P2_1/c", "property": "point defect", "of": {"defect": "Ba vacancy", "site": ["Ba", "4e", 0.2503, 0.5452, 0.7945]}, "method": {"name": "r²SCAN supercell at one k-point, searched from several starting structures in PBEsol, corrected for its size, and set against HSE06's band edges", "program": "VASP 6.6.1, with our DFT code for the band edges and the permittivity, and pydefect 0.10.1 for the correction", "known_error": "This sort of defect wasn't checked systematically, but donors' levels deeper than 0.1 eV were 0.4 eV from measured ones on average, and anion vacancies' 0.6 eV, and localised holes were up to 0.8 eV too deep; formation energies were 0.5 eV off for Schottky and Frenkel pairs, nearly all in halides, and a like calculation of neutral oxygen vacancies was 0.8 eV off."}, "notes": ["Charges from +2 to −2 were calculated, in a supercell of 156 atoms whose images lie 12.9 Å apart. There, at one mean-value k-point, away from Γ, VASP relaxed 48 defect structures with PBEsol, and then, with r²SCAN, the best at each charge that the defect held. A relaxation stops, often at its first step in the second functional, once it is predicted to gain under 4 meV more in the first or 8 meV in the second, and that gain is counted. One that runs out of steps may have up to 50 meV left. The size correction (after Kumagai and Oba) uses a static permittivity taken as 22 to 23 by axis. In our DFT code's perturbation theory with r²SCAN a polar vibration is too near zero in frequency to fix the permittivity, and that vibration is taken as real and very soft. Of three sites it is on the one that is lowest at a charge of −2, by 0.05 and 0.13 eV in PBEsol. Its other charges were started only there, and on another site its levels may differ. Of the six sites that Ba has, only three were calculated.", "The remaining notes are on the crystal's structure and ground state.", "The gap in r²SCAN is typically 20 to 30% too narrow, by our tests."], "caution": "Some of these results are doubtful; see the notes after them.", "values": {"host_band_gap_eV": 5.04, "stable_charges": null, "transition_levels": [{"charges": "+2/+1", "above_valence_band_eV": 0.18, "below_conduction_band_eV": 4.86}, {"charges": "+1/0", "above_valence_band_eV": null, "below_conduction_band_eV": null}, {"charges": "0/-1", "above_valence_band_eV": null, "below_conduction_band_eV": null}, {"charges": "-1/-2", "above_valence_band_eV": 1.39, "below_conduction_band_eV": 3.66, "kind": "hole localised at the defect"}], "formation_energy_with_fermi_level_at_valence_band_top_eV": {"+2": 2.4, "+1": 2.58, "0": null, "-1": 4.01, "-2": 5.4}, "formation_energy_with_fermi_level_in_mid_gap_eV": 0.36, "growth_for_these_energies": {"favours_the_defect": "most", "chemical_potentials_from_elements_at_0_K_eV": {"Ba": -4.63}, "in_equilibrium_with": ["O₂ gas at 1000 K and 1 bar", "solid Ba₃Ga₄O₉ from the Materials Project"]}, "opposite_growth": {"chemical_potentials_from_elements_at_0_K_eV": {"Ba": -1.53}, "in_equilibrium_with": ["solid BaO from the Materials Project", "solid BaGa₄ from the Materials Project"], "adds_to_formation_energy_eV": 3.11}, "unpaired_electrons": {"+2": 0, "+1": 1, "0": 0, "-1": 1, "-2": 0}, "capture_of_a_carrier": {"charge_before": -1, "captures": "electron", "zero_phonon_line_eV": 3.66, "relaxation_energy_eV": 1.16, "mean_phonon_energy_meV": 45, "huang_rhys_factor": 25.7, "classical_barrier_to_nonradiative_capture_eV": 1.35, "emission_peak_if_radiative_eV": 2.5, "emission_width_at_300_K_eV": 0.64}}, "structure": {"cell": {"a": 17.72, "b": 10.683, "c": 7.293, "beta": 98.77}, "sites": [["Ba", "4e", 0.0773, 0.0841, 0.6754], ["Ba", "4e", 0.0964, 0.7144, 0.5066], ["Ba", "4e", 0.2452, 0.2142, 0.9566], ["Ba", "4e", 0.2503, 0.5452, 0.7945], ["Ba", "4e", 0.4043, 0.7365, 0.5486], ["Ba", "4e", 0.4194, 0.1044, 0.6696], ["Ga", "4e", 0.0661, 0.0737, 0.2036], ["Ga", "4e", 0.2652, 0.5599, 0.299], ["Ga", "4e", 0.4106, 0.071, 0.187], ["O", "2a", 0, 0, 0], ["O", "4e", 0.0064, 0.6559, 0.1816], ["O", "4e", 0.1001, 0.5682, 0.8381], ["O", "4e", 0.1418, 0.1848, 0.1793], ["O", "4e", 0.1827, 0.5344, 0.4186], ["O", "4e", 0.2609, 0.0613, 0.6176], ["O", "4e", 0.2842, 0.7196, 0.2319], ["O", "4e", 0.3445, 0.1773, 0.2837], ["O", "4e", 0.3524, 0.0023, 0.9682], ["O", "4e", 0.4254, 0.5638, 0.8481], ["O", "4e", 0.4946, 0.1603, 0.1497]], "relaxed_in": "r²SCAN", "starting_structure": "a measured one from the Crystallography Open Database"}, "ground_state": {"method": "r²SCAN", "program": "our DFT code", "energy_above_hull_meV_per_atom": 0, "magnetic_order": "none"}, "notes_on_the_results": {"notes": ["Aligned by the mean electrostatic potential, HSE06's valence-band top lies 0.75 eV below r²SCAN's, and its conduction-band bottom 0.23 eV above r²SCAN's, whose gap is 4.07 eV with the supercell's settings. Unless it is said below, a deep level stays put while those edges move, so its depth changes by that edge's shift.", "The charges' crossing (+1/−2) lies 0.94 eV above the valence-band top. At the level (−1/−2) the hole is localised on a single O (one with 4 Ba and 1 Ga neighbours). Its energy is taken from the orbital that it empties, in the distorted cell with that orbital filled, since r²SCAN would spread it out, and moves with the valence-band top from r²SCAN to HSE06.", "At a charge of −2, its 7 nearest O (at first 2.60 to 3.15 Å away) move by up to 0.3 Å outwards. At a charge of +1, with one unpaired electron and 83% of the atoms' spin on two O, one O atom nearby moves 2.8 Å, into the empty site, and then has 1 O at 1.35 Å, while one other O atom moves 2.7 Å towards the site. At a charge of +2, one O atom nearby moves 1.6 Å, and then has 1 O at 1.52 Å, while 2 other O atoms move 0.9 to 1.5 Å, and 4 atoms have between them formed 2 O–O bonds of 1.51 Å. At a charge of −1 the defect has the localised hole. 81% of its orbital is on one O, with 8% on another O nearby. The first O's bond to Ga, of 1.81 Å, lengthens by 0.07 Å, and its 4 bonds to Ba, of 2.55 to 3.48 Å, lengthen by between 0.08 and 0.28 Å. The O moves 0.21 Å relative to those neighbours.", "At a charge of −1 the defect can capture an electron from the conduction-band bottom, which frees 3.66 eV. The atoms then move, by 4.6 amu^½ Å in mass-weighted distance, and give 1.16 eV to phonons, so the emission peaks at 2.50 eV. Of that relaxation, 0.32 eV is the correction for the cell's size, mostly for the ions' polarisation beyond it. The motion and its forces are only those within the cell. By the forces that set off that motion, the phonons' mean energy is 45 meV, and so the Huang–Rhys factor is 26. That makes the band 0.54 eV wide at half its height in the cold, and 0.64 eV at 300 K. The two states' parabolas cross 1.3 eV up, which is the classical barrier to capture without light. Any error in HSE06's gap passes into these energies. Stiff modes rule the phonons' mean energy, so the Huang–Rhys factor is a lower bound. The electron is taken from its band's edge, though by this method it first traps itself in this crystal, by 0.53 eV, which would lower the zero-phonon line by as much. In our tests in GaN, this method's emission peaks were 0.15 to 0.9 eV too low.", "At a charge of 0 or above, the vacancy's holes can bond the anions around it in many ways. So further starting structures brought those anions together, or moved one towards the empty site. The most promising new structures, if any, were also relaxed in r²SCAN, and count where it finds them clearly lower. A still lower one isn't ruled out. That near the valence-band top, and at so high a charge, (+2/+1) may not lie in the gap at all, given the error of the correction for the cell's size.", "The closed shell at a charge of 0 came out unstable beside a stable open one, from whose structure it wasn't started. So a lower form or spin of it may have been missed, and its energy and levels aren't settled. By this method a hole also traps itself in the perfect crystal, by 0.75 eV, so no more than the rest of its depth binds it to the defect.", "These numbers aren't settled, and are only for information. The charges that came out stable are +2, +1, −1 and −2. With the Fermi level at the valence-band top, the formation energy came out at 3.54 eV at a charge of 0. Counted from the valence-band top, the runs put the level (+1/−1) at 0.72 eV.", "O₂ is taken as no richer than at 1000 K and 1 bar, and all else is at 0 K. With the Fermi level less than 2.34 eV below the conduction-band bottom its energy is below zero, so it would form until it had pushed the Fermi level back.", "The level (+2/+1) lies inside r²SCAN's own valence band, and would leave the gap if it moved with that edge to HSE06's. By this method, the last hole at a charge of +2 is bound hardly more deeply, if at all, than one that traps itself in the perfect crystal, which gains 0.75 eV with its self-interaction avoided. So it may belong or pass to the host, and that charge may not be stable. Its structure at a charge of 0 isn't described here, and may differ by bonds that are broken or made. Only the nearest neighbours are listed, so longer bonds may be left out. HSE06 often makes so wide a gap too narrow, by a few tenths of an eV or, in the widest, by over 2 eV, so levels may lie further from one edge or both than is given, and one just inside the true gap may be missed. The edges' error also passes into the formation energies of charged states, and of those with a shallow or localised carrier."]}, "run_times": {"this_property": ["Our DFT code, r²SCAN single point (78 atoms, 12 k-points): 63 s on 4 vCPUs (Intel Xeon 6975P-C).", "Our DFT code, HSE06 single point with band energies (78 atoms, 4 k-points, bands at 1 k-point): 11 min on 32 vCPUs (AMD EPYC).", "Our DFT code, r²SCAN single point with band energies (78 atoms, 16 k-points, bands at 4 k-points): 1.9 min on 16 vCPUs (Intel Xeon).", "Our DFT code, r²SCAN DFPT Γ-point phonons, permittivity and Born charges with their ground state (78 atoms, 12 k-points, further k-points of its own for the field's response): 18 min on 16 vCPUs (AMD EPYC).", "pydefect, finite-size charge corrections, 48 runs: 2 to 12 s each on 4 vCPUs, summing to 2.7 min.", "Its runs, timed or not, include those on the perfect crystal, and any on an element, but not those behind its hull of competing phases."]}}